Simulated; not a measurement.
{"formula": "CaCrP2O7", "space_group": "P-1", "property": "relaxed structure and formation energy", "method": {"name": "r²SCAN+U (U = 1 eV on Cr)", "program": "dft", "known_error": "On oxides and halides with a U in our tests, it missed measured formation enthalpies by 0.03 eV per atom and volumes by 1% on average. Its competing phases and elements may have used one too. Put on one zero, their energies agreed within 0.13 meV per atom in nine of ten, but about one magnetic run in fifty ended in another state."}, "notes": ["A learned potential took the relaxation's first steps, and DFT finished it. No distortion of lower symmetry was looked for, except any that an order of spins or orbitals brings, so the crystal may be unstable against one.", "The hull is built from a list of measured and predicted phases of these elements, in the same method. Most of those were relaxed by a learned potential and then loosely by DFT, which in a few left the potential's cell as it was.", "The energies of the metals with a U, and of O₂, F₂ and Cl₂, each have a shift that is fitted to measured formation enthalpies.", "A label such as P1 counts that element's sites, in the structure's order.", "The formation energy is relative to fcc Ca, Cr's fitted energy, black P (measured enthalpies usually start from red P or else from white P, which lies higher) and O₂'s fitted energy.", "In our tests on oxides, the gap in r²SCAN with a U missed measured ones by 0.5 eV on average, and was about as often too wide as too narrow.", "r²SCAN+U can choose the wrong magnetic order, or give one to a crystal that really has none."], "caution": "Some of these results are doubtful; see the notes after them.", "values": {"formation_energy_eV_per_atom": -2.712, "energy_above_hull_meV_per_atom": 26, "band_gap_eV": 2.24, "gap_is_direct": false, "least_direct_gap_eV": 2.3, "density_g_per_cm3": 3.32, "volume_Å3_per_atom": 12.09, "magnetic_order": "ferromagnetic", "kind_of_order_is_decided_in_this_method": false, "net_moment_μB_per_formula_unit": 4.0, "dimensions_of_bonding": 3, "is_polar": false, "nearest_neighbours_Å": {"P–O": 1.5, "Cr–O": 2.04, "Ca–O": 2.28}, "neighbours": {"Ca": "7 O at 2.28 to 2.69 Å", "Cr": "6 O (4 at 2.04 to 2.11 and 2 at 2.45 to 2.71 Å) [CrO₆ octahedron, uneven bonds, angles 76 to 102°; 1 more O at 3.19 Å]", "P1 and P2": "4 O at 1.50 to 1.62 Å", "O1 and O6": "1 P at 1.53 to 1.54 Å, 1 Cr at 2.04 to 2.11 Å (P–O–Cr 124 to 141°) and 1 Ca at 2.35 to 2.47 Å", "O2": "1 P at 1.50 Å and 2 Ca at 2.28 and 2.39 Å", "O3": "2 P at 1.58 and 1.62 Å (134° apart)", "O4": "1 P at 1.52 Å, 1 Cr at 2.07 Å (P–O–Cr 134°) and 1 Ca at 2.69 Å", "O5": "1 P at 1.53 Å, 2 Cr at 2.05 and 2.71 Å and 1 Ca at 2.60 Å", "O7": "1 P at 1.51 Å, 1 Ca at 2.33 Å and 1 Cr at 2.45 Å"}, "shortest_distances_of_other_pairs_Å": {"Ca–Ca": 3.56, "Ca–Cr": 3.61, "Cr–Cr": 3.7}, "lowest_mixture_of_other_formulas": [{"formula": "Ca2P2O7", "space_group": "P4_1", "share_of_atoms": 0.4, "formation_energy_eV_per_atom": -3.098}, {"formula": "CrPO4", "space_group": "Imma", "share_of_atoms": 0.327, "formation_energy_eV_per_atom": -2.47, "structure_is_from": "the Materials Project"}, {"formula": "CaCr2O(PO4)2", "space_group": "Pnma", "share_of_atoms": 0.255, "formation_energy_eV_per_atom": -2.711, "structure_is_from": "the Materials Project"}, {"formula": "P", "share_of_atoms": 0.018}], "energy_above_that_mixture_meV_per_atom": 26}, "measured": ["Measured: volume 11.85 Å³/atom (diffraction)."], "structure": {"cell": {"a": 6.398, "b": 6.45, "c": 7.052, "alpha": 67.43, "beta": 84.96, "gamma": 82.29}, "sites": [["Ca", "2i", 0.151, 0.226, 0.353], ["Cr", "2i", 0.333, 0.3988, 0.7388], ["P", "2i", 0.1611, 0.7359, 0.2377], ["P", "2i", 0.3638, 0.8656, 0.8227], ["O", "2i", 0.0136, 0.4004, 0.7714], ["O", "2i", 0.0908, 0.8848, 0.3562], ["O", "2i", 0.2211, 0.8999, 0.0118], ["O", "2i", 0.2524, 0.7138, 0.7544], ["O", "2i", 0.3516, 0.5625, 0.3227], ["O", "2i", 0.357, 0.109, 0.6641], ["O", "2i", 0.4169, 0.2329, 0.1031]], "relaxed_in": "r²SCAN+U (U = 1 eV on Cr)", "before_relaxation": {"source": "a calculated one from the Materials Project", "space_group": "P-1", "cell": {"a": 6.513, "b": 6.541, "c": 7.125, "alpha": 67.33, "beta": 84.57, "gamma": 82.34}, "sites": [["Ca", "2i", 0.1526, 0.2231, 0.3535], ["Cr", "2i", 0.335, 0.3985, 0.7383], ["P", "2i", 0.1597, 0.7328, 0.2405], ["P", "2i", 0.3643, 0.8639, 0.8239], ["O", "2i", 0.0123, 0.404, 0.7684], ["O", "2i", 0.0885, 0.8837, 0.3562], ["O", "2i", 0.2226, 0.8951, 0.0148], ["O", "2i", 0.2552, 0.7136, 0.7543], ["O", "2i", 0.3477, 0.5612, 0.3289], ["O", "2i", 0.356, 0.1065, 0.6659], ["O", "2i", 0.4178, 0.2322, 0.1038]]}}, "notes_on_the_results": {"notes": ["Another state ties with parallel spins, which are shown by convention.", "Through its 7 O, Ca shares edges with 1 Ca, 2 Cr and 1 P, and corners with 2 Cr and 5 P. Through its 6 O, Cr shares edges with 2 Ca and 1 Cr, and corners with 2 Ca and 6 P. Through its 4 O, P1 shares an edge with 1 Ca, and corners with 2 Ca, 3 Cr and 1 P (P–O–P 134°). Through its 4 O, P2 shares corners with 3 Ca, 3 Cr and 1 P (P–O–P 134°).", "Another structure of this formula, a measured one (COD 1534853) in space group P-1 too but with its atoms arranged differently, lies 10 meV per atom below the crystal. That structure has a formation energy of −2.722 eV per atom and 11.9 Å³ per atom, and is listed with 22 atoms in its primitive cell. On its own mesh of k-points, that structure's gap is 2.7 eV in r²SCAN+U (a full calculation may find another magnetic order, and a gap that differs by about 1 eV).", "The magnetic order is undecided, since the lowest states are too close to rank with confidence.", "Occupations of the d shells' natural orbitals, out of 1 for each spin, with U = 1 eV on Cr: Cr, majority 0.99 × 2, 0.98, 0.96, 0.20 and minority 0.15, 0.07, 0.05, 0.03 × 2.", "The electrons with a U may settle in several states, and this is the lowest that a search found in this cell.", "The band gap is indirect, from the zone-boundary point k = (0.5, 0.5, 0) to Γ. Both edges of the gap belong to the majority spin. The least direct gap within one spin lies at Γ. Here k is in the reciprocal axes of the conventional cell."]}, "run_times": {"relaxation_and_ground_state": ["The learned potential PET-OMat, first guess at the structure, which DFT may not use (22 atoms): 14 s on 4 vCPUs (AMD EPYC).", "r²SCAN+U single point, 29 runs (spin-polarised): from 6 s (22 atoms, 48 k-points, light settings) to 66 s (44 atoms, 84 k-points) on 16 vCPUs, summing to 7.5 min.", "r²SCAN+U search for the lowest filling of the orbitals, 2 runs (22 atoms, 12 k-points, spin-polarised, light settings): 12 to 29 s each on 4 vCPUs (AMD EPYC).", "r²SCAN+U relaxation (22 atoms, 36 k-points, spin-polarised, 7 steps): 19 s on 16 vCPUs (AMD EPYC).", "r²SCAN+U single point with band energies, 2 runs (22 atoms, 168 k-points, spin-polarised): 30 s (bands at 76 k-points) and 46 s (bands at 155 k-points) on 16 vCPUs (AMD EPYC).", "Together these used 2.5 vCPU-hours."]}}